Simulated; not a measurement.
{"formula": "BaPt(SO4)2", "space_group": "C2/m", "property": "refractive index and optical absorption", "method": {"name": "r²SCAN by independent particles, moved to HSE06's gap, without excitons, local fields, phonons or spin–orbit coupling", "program": "dft", "known_error": "In our tests on 54 crystals with direct gaps over 1.2 eV, it missed the refractive index measured below the gap by 3% on average, while Abbe numbers were about a quarter too high, and absorption near the edge was often only half the measured."}, "notes": ["If p, d or f levels of Pt form a band edge, spin–orbit coupling mixes them, which can brighten a weak or forbidden transition, though not one that parity forbids, and can shrink the spread between polarisations.", "If this gap lies between the filled and the empty d levels of Pt, excitations within that shell can absorb light far below it.", "The onsets share the error of HSE06's gap. We have no test on such crystals, and in our tests on nine compounds of Pd, Pt or Ir without moments, none an oxide, fluoride or chloride, HSE06 missed the measured gap by 0.3 eV on average, either way.", "Coordinates of k are in the reciprocal axes of the conventional cell.", "The remaining notes are on the crystal's structure and ground state.", "In our tests on compounds of Rh, Ir, Pd, Pt or Au with oxygen or a halogen, the gap in r²SCAN was typically 30 to 50% narrower than HSE06's, which may itself be too wide."], "caution": "Some of these results are doubtful; see the notes after them.", "values": {"refractive_index_at_long_wavelengths": 1.68, "electronic_permittivity": 2.81, "refractive_index_at_589_nm": 1.69, "refractive_index_at_589_nm_by_polarisation": {"nearly perpendicular to the bc plane": 1.63, "along b": 1.71, "at 7° from c": 1.73}, "birefringence_at_long_wavelengths": 0.09, "birefringence_at_589_nm": 0.098, "abbe_number": 53, "onset_of_direct_absorption_at_1_per_μm_eV": 5.87, "onset_above_band_gap_eV": 2.06, "onset_of_direct_absorption_at_10_per_μm_eV": 5.97, "direct_absorption_at_589_nm_per_μm": 0, "efficiency_of_an_ideal_solar_cell_0.5_μm_thick_by_direct_absorption_percent": 0.0}, "structure": {"cell": {"a": 10.57, "b": 5.048, "c": 8.212, "beta": 119.53}, "sites": [["Ba", "2a", 0, 0, 0], ["Pt", "2c", 0, 0, 0.5], ["S", "4i", 0.406, 0, 0.23], ["O", "4i", 0.2853, 0, 0.2657], ["O", "4i", 0.3672, 0, 0.032], ["O", "8j", 0.0027, 0.2592, 0.3145]], "relaxed_in": "r²SCAN", "starting_structure": "a calculated one from the Alexandria database"}, "ground_state": {"method": "r²SCAN", "program": "dft", "energy_above_hull_meV_per_atom": 30, "magnetic_order": "none"}, "notes_on_the_results": {"notes": ["Every transition is moved up by 1.52 eV, which makes the least direct gap 3.81 eV, as in HSE06. That is also its band gap.", "The transition across r²SCAN's least direct gap, at a point near k = (0.17, 0.5, −0.5), is forbidden or nearly so: its Kane energy 2|p|²/m is under 0.01 eV. No transition at that point up to 3.0 eV higher has a mean Kane energy of 1 eV.", "Direct absorption that is under 1 per μm, but can still matter in a thick piece, begins at the least direct gap of 3.81 eV.", "Some polarisation reaches 1 per μm at 4.48 eV, but from 5.05 to 5.85 eV none does, and only at 6.77 eV do they all. The first polarisation lies along b and the last at 13° from a, 90° apart. In between, the strongest absorption falls back to 0.03 per μm, at 5.80 eV.", "Up to 11 eV, the mean ε₂, smoothed, has peaks of 1.5 at 6.3 eV and 2.4 at 8.4 eV.", "A weaker band lies below the main absorption, and the onset at 1 per μm may be either's."]}, "run_times": {"this_property": ["HSE06 single point with band energies (12 atoms, 60 k-points, bands at 6 k-points): 26 s on 16 vCPUs (AMD EPYC).", "r²SCAN single point with independent-particle optics, 2 runs (12 atoms, 100 k-points): 17 s (1 k-point for the optics, 29 empty bands) and 4.5 min (50 empty bands) on 4 vCPUs (AMD EPYC).", "Together these used 26 vCPU-minutes."]}}